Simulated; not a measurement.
{"formula": "LiGdF4", "space_group": "I4_1/a", "property": "the elastic constants, and the bulk, shear and Young's moduli", "method": {"name": "small strains, starting from the crystal as relaxed in LDA", "program": "our DFT code", "run_in": "LDA", "as_run": ["Our DFT code strained the relaxed crystal, in LDA."], "in_general": "The cell is strained slightly along each independent direction, its atoms are relaxed, and the elastic constants are read from the stresses, in the ground state's own method and magnetic order. The moduli are Hill's means for a dense polycrystal at 0 K. They say how a perfect crystal gives at first, and nothing of when it yields or breaks. Our DFT code, VASP or ABINIT gives the forces and stresses, and our own scripts fit the constants to them. Outside our DFT code they also relax the atoms, and they correct VASP's stress for its cutoff."}, "notes": ["Our DFT code strained the relaxed crystal, in LDA."], "values": {"bulk_modulus_in_GPa": 93, "shear_modulus_in_GPa": 31, "Young's_modulus_in_GPa": 84}, "structure": {"origin_choice": 2, "cell": {"a": 5.108, "c": 10.753}, "sites": [["Li", "4a", 0, 0.25, 0.125], ["Gd", "4b", 0, 0.25, 0.625], ["F", "16f", 0.1599, 0.0268, 0.7943]], "relaxed_in": "LDA", "starting_structure": "a calculated one, made by putting other elements into a structure from the Materials Project or the Crystallography Open Database and relaxing it with the learned potential PET-OMat"}, "notes_on_the_results": {"notes": ["Elastic constants in GPa (atoms relaxed under strains of about 1%, x along a and y in the plane of a and b): C₁₁ = 125, C₁₂ = 65.2, C₁₃ = 74.2, C₃₃ = 173, C₄₄ = 38.8, C₆₆ = 23.4, C₁₆ = 12.5.", "A polycrystal, by Hill's mean: bulk modulus 93.0 GPa, shear modulus 31.3 GPa, Young's modulus 84.5 GPa, Poisson's ratio 0.35."]}, "run_times": {"this_calculation": ["Our DFT code, LDA relaxation in a fixed cell for the elastic constants, 5 runs (12 atoms, 128 k-points, spin-polarised): from 8 s (1 step) to 22 s (5 steps) on 16 vCPUs (AMD EPYC), summing to 74 s."]}}